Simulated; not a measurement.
{"formula": "HfFeRuSn", "space_group": "F-43m", "property": "magnetic ground state among collinear orders", "method": {"name": "r²SCAN", "program": "dft", "known_error": "On insulators without a U in our tests, it told rightly whether a magnet has a net moment or is an antiferromagnet in 124 of 135, missed measured ordered moments by 0.4 μB on average, and gave an order to 9 of 22 that really have none. Its competing phases and elements may have used one too. Put on one zero, their energies agreed within 0.13 meV per atom in nine of ten, but about one magnetic run in fifty ended in another state."}, "notes": ["The moments are spins alone, and a site's is that within a sphere whose radius is about 0.4 of its atom's shortest bond.", "The values with spin–orbit coupling rest on a further run, with no atom moved and the spins started along c. All the others leave it out.", "r²SCAN puts the magnetic metals Cr, Fe and Co too low in energy beside many of their compounds, so one that has been made can seem unstable, most of all where that element is among its competing phases. r²SCAN puts grey tin, the reference for Sn, about 0.1 eV per atom too far below white tin, the metal (against the real difference in Mehl et al., arXiv:2010.07168). So a metal's formation energy can be about 0.1 eV too high for each Sn atom, as our fit to measured intermetallics also finds, with a wide scatter. That changes its energy above the hull only where elemental Sn is a competing phase."], "caution": "Some of these results are doubtful; see the notes after them.", "values": {"magnetic_order": "antiferromagnetic", "kind_of_order_is_decided_in_this_method": true, "net_moment_μB_per_formula_unit": 0.0, "site_moments_μB": {"Hf": [0.04, -0.04], "Fe": [1.03, -1.03]}, "with_spin_orbit": {"sizes_of_spin_moments_μB": {"Fe": 1.04}}, "without_it_on_the_same_k_points": {"sizes_of_spin_moments_μB": {"Fe": 1.04}}}, "structure": {"cell": {"a": 6.318}, "sites": [["Hf", "4a", 0, 0, 0], ["Fe", "4c", 0.25, 0.25, 0.25], ["Ru", "4d", 0.75, 0.75, 0.75], ["Sn", "4b", 0.5, 0.5, 0.5]], "relaxed_in": "r²SCAN", "starting_structure": "a calculated one from the Open Quantum Materials Database"}, "ground_state": {"method": "r²SCAN", "program": "dft", "energy_above_hull_meV_per_atom": 101}, "notes_on_the_results": {"notes": ["Spins are opposed in half of the Fe–Fe pairs at 4.47 Å and in all at 6.32 Å. The spins form alternating (111) layers, 3.6 Å apart.", "This is the lowest state found from five collinear starts. With the two compared states relaxed and with the full k-points, this state lies 24 meV per Fe below the state without moments.", "Calculated moments can open a gap as narrow as this crystal's in one that is really a metal, as r²SCAN's do in TaSe₂, though a real gap may also be wider."]}}